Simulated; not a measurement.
{"formula": "Sr2Cu2GaAlO7", "space_group": "Ima2", "property": "altermagnetism and spin splitting", "method": {"name": "r²SCAN+U (U = 3 eV on Cu)", "program": "dft", "known_error": "Its classing of a given order agreed with a second analysis for all 137 antiferromagnets in our tests, and r²SCAN overstated the largest splitting by 40% in the one metal that we set against photoemission (Yang et al., arXiv:2405.12575)."}, "notes": ["These values belong to the calculated collinear order, which may well not be the real one, and another order would have others.", "The remaining notes are on the crystal's structure and ground state.", "In our tests on ten oxides and oxychlorides of divalent Cu, the gap in r²SCAN with a U missed measured ones by 0.4 eV on average, and was from 1.0 too narrow to 0.4 too wide.", "r²SCAN+U can choose the wrong magnetic order, or give one to a crystal that really has none."], "caution": "Some of these results are doubtful; see the notes after them.", "values": {"is_altermagnet": true, "largest_spin_moment_within_a_sphere_μB": 0.62, "wave_type": "d", "mean_splitting_in_the_top_1_eV_of_filled_states_eV": 0.017, "mean_splitting_in_the_bottom_1_eV_of_empty_states_eV": 0.012, "largest_splitting_in_those_filled_states_eV": 0.14, "is_clearly_below_other_sorts_of_order": false, "best_other_order_less_best_altermagnet_meV_per_magnetic_atom": 0.0}, "structure": {"cell": {"a": 22.707, "b": 5.362, "c": 5.274}, "sites": [["Sr", "8c", 0.1492, 0.0143, 0], ["Cu", "8c", 0.0601, 0.5011, 0.009], ["Ga", "4b", 0.25, 0.5695, 0.9595], ["Al", "4a", 0, 0, 0.0087], ["O", "4b", 0.25, 0.6096, 0.604], ["O", "8c", 0.054, 0.1785, 0.1875], ["O", "8c", 0.0547, 0.677, 0.3327], ["O", "8c", 0.1738, 0.0329, 0.5209]], "relaxed_in": "r²SCAN+U (U = 3 eV on Cu)", "starting_structure": "a calculated one from the Alexandria database"}, "ground_state": {"method": "r²SCAN+U", "program": "dft", "energy_above_hull_meV_per_atom": 74, "magnetic_order": "antiferromagnetic"}, "notes_on_the_results": {"notes": ["In the calculated order, spins are opposed in all of the Cu–Cu pairs at 2.73 Å and in all at 3.75 Å. The real crystal's pattern can be another.", "It is an altermagnet, of d-wave type. No translation or inversion takes one spin's atoms to the other's, but a twofold rotation does. So the two spins' bands are split, with a sign that changes across two surfaces through Γ. Of the orders that were searched, the best that isn't an altermagnet lies within 0.5 meV per Cu of it, which is too close to rank. That compares the best order of each sort on the structure and k-points of the search's rougher runs, and so leaves out what each gains by relaxing. The two oppose about the same shares of the near pairs of spins, so a list of orders by those shares may show them as one. An order that alternates from cell to cell is no altermagnet. For each of the 4 distinct ways to double the cell, the one that is most like this order was also run, with no atom moved from this order's own relaxed structure. The lowest of those, which alternates across the (100) planes, lies within 0.5 meV per Cu of it, which is too close to rank. The energy that is given for the best other order counts the lowest of the doubled cells too.", "The splittings leave out spin–orbit coupling, and are between each band and the same band of the other spin at its k-point. A mean splitting is over a mesh of 251 k-points that is skewed to keep off the planes where symmetry allows no splitting. The largest splitting found in the top 1 eV of the filled states is 0.14 eV, between −0.32 and −0.18 eV from the valence top, at a point near k = (0.89, 0.35, 0.14). Bands are paired in order of energy, which understates a splitting where they cross. Here k is in the reciprocal axes of the conventional cell."]}, "run_times": {"this_property": ["r²SCAN+U single point with band energies (26 atoms, 147 k-points, bands at 125 k-points, spin-polarised): 1.8 min on 16 vCPUs (AMD EPYC).", "r²SCAN+U single point, 5 runs (spin-polarised): from 28 s (26 atoms, 72 k-points) to 52 s (52 atoms, 36 k-points) on 16 vCPUs (AMD EPYC), summing to 3.4 min.", "Together these used 84 vCPU-minutes."]}}